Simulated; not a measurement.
{"film": "amorphous In–Ga oxide (In:Ga = 1:5)", "defect": "an added H₂ molecule", "series": "H₂ molecules in amorphous In–Ga oxide (In:Ga = 1:5), from site to site", "method": "Plane-wave PAW DFT in our DFT code, at the one k-point (¼, ¼, ¼) and at the film's own fixed lattice. r²SCAN found the structures, with the middle of a smooth cutoff at 330 eV in the searches and then at 540 eV. HSE06, DD-PBE0 and HISS are single points at those structures, at 510 eV. DD-PBE0 has 1/ε∞ = 0.298 of exact exchange, by the film's calculated ε∞, and HISS is a double range-separated hybrid. An even number of electrons was relaxed without spin, and then tested for a lower magnetic state in r²SCAN, but in the hybrids only at saddles with a narrow gap. \"HSE06, relaxed\" is no single point, but has each structure converged again in HSE06. At each charge DFT relaxed starting structures about the site, and for a full shell that stayed there a learned potential proposed more. The lowest form at the site was taken, which needn't be the lowest in the cell. Where hops were searched, it then settled, step by step, into any lower minimum that it reaches with its electrons kept, either over less than 0.2 eV or, if that minimum is no hop away, by a way no higher than its lowest hop. Values are for the settled form unless they say otherwise. Only intact H₂ was searched, and a split pair may lie lower. Its turning is treated as a harmonic vibration, which is crude in a wide void. A formation energy has the Fermi level at the conduction edge, counts O from ½O₂ and H from ½H₂ at rest, and has Kumagai and Oba's correction for a charge's images. A level (q/q′) is the Fermi level at which those charges tie. Levels are counted from the same method's conduction edge in the perfect cell, with its atoms at rest, so a negative one is in the gap and a positive one in the band. That edge is at Γ, from a 2×2×2 mesh. Electrons that spread over more than a quarter of the atoms are the band's, and give no value. Atoms' shares and charges, lengths and harmonic wavenumbers are r²SCAN's. A free energy adds the ideal gas and three modes for each atom that comes or goes, and no other change in the film's vibrations or edges. To see whether the glass itself had relaxed, each full shell's form was undone, with any missing O put back in the best of up to 25 holes. A form one hop away wasn't, and may include such a gain. It's the end of one of the lowest few hops, and others may end lower. In, Ga and Zn count as bonded to O within 2.65, 2.35 and 2.5 Å, and to H within 2.45, 2.2 and 2.25. A bond to O is broken or made if it passes that by 0.15 Å on both sides. Coordinates are in Å from the O, the vacant site, the H or the middle of two H.", "film's_making": "The film is modelled by 8 cubic, periodic and stoichiometric cells of 180 atoms, with no surface and no hydrogen of their own. A learned potential cooled each from a melt, at 10 K/ps from 1,900 to 700 K, at no pressure. r²SCAN relaxed the cells to zero pressure, though a cube keeps a shear stress of about 1 GPa, and aged them: it put a vacancy (neutral, and +2) or a proton at each O, or a hydride beside each metal atom, relaxed, undid that and relaxed again, and kept any form that was over 0.04 eV lower with no O–O or metal–metal bond. A wider search can still find lower ones. A sputtered or ALD film isn't made so, and its structure may differ.", "known_errors": "At 34 sites r²SCAN's search was repeated with twice the effort and another seed. Of their 60 forms, 49 kept their energy within 0.05 eV. Seven came out lower, by up to 0.4 eV (about 30% of r²SCAN's gap), and four higher, by up to 0.75. Forms in five compositions were relaxed again in cells eight times as large, in r²SCAN at the lower cutoff and with no new search. Some bare vacancies then gave their electrons to the band, and fell by 0.4 to 1.5 eV (30% of r²SCAN's gap or more), so the small cell can hold forms that a film wouldn't. They were all three neutral ones whose filled level lay within 0.3 eV of the conduction edge, three of 13 from there to 0.7, and seven of nine at +1 within 0.6, but none of 13 deeper forms. With electrons kept at the defect, 39 levels moved by 0.05 eV (root mean square; 4% of that gap), and 81 formation energies by 0.06, but 20 others, in which more than five atoms move over 0.5 Å, by 0.18 (15%). At the same structures, 16 r²SCAN levels differed in VASP by 0.04 eV, and 40 formation energies by 0.07 (root mean squares; 3 and 5% of the gap). From each method's conduction edge, 29 levels lay on average 0.57 eV higher in r²SCAN than in the RPA with G₀W₀'s edge, and 0.40 higher in HSE06 (19 and 14% of G₀W₀'s gap). DD-PBE0's and HISS's differed from the RPA's by 2 and 5% of it (root mean squares), though their gaps are 17% wider.", "lab_check": "We found no measured energy of H₂ in such a film, so that is unchecked. In crystalline ZnO, r²SCAN's harmonic H–H stretch was 1.4% under the one that measured lines imply.", "cell": {"atoms": "In12 Ga60 O108", "side_Å": 12.98, "film's_density_g/cm³": 5.5}, "site": "cell 8, site 178, an O that was chosen beside its cell's widest void", "cell's_gap_eV": {"r²SCAN": 1.92, "HSE06": 3.04, "DD-PBE0": 4.22, "HISS": 4.04, "HSE06, relaxed": 3.08}, "charges": [{"charge": "0", "starting_structures": "33, of which 4 went to another place or bonding", "hydrogen_is": "H₂", "hydrogen": [{"nearest_O_Å": 2.296, "other_H_Å": 0.745, "Bader_charge_e": 0.01}, {"nearest_O_Å": 2.477, "other_H_Å": 0.745, "Bader_charge_e": -0.02}], "from_the_chosen_site_Å": 2.58, "film's_change": {"furthest_move": "O by 0.10 Å"}, "atoms_within_3.5_Å_xyz": "H 0.03 0.05 0.37; H -0.03 -0.05 -0.37; Ga -1.41 -2.08 -0.11; O 0.30 2.02 -1.69; O 1.03 0.40 2.40; O 2.67 0.35 -0.28; O -2.69 -0.73 -0.08; O -0.94 -2.20 1.61; O -0.96 -2.00 -1.88; Ga 0.39 -1.35 2.66; Ga -0.94 2.83 -0.57; Ga -2.78 0.56 1.22; O -2.09 2.18 0.72; Ga 2.18 1.88 -1.27; Ga 2.66 0.86 1.53; O 2.10 2.58 0.56; Ga -0.67 1.19 -3.13; O 1.98 -2.20 -1.71; Ga 0.58 -1.89 -2.84; O -2.07 0.04 2.80", "H's_wavenumbers_cm⁻¹": [4345, 536, 490, 442, 280, 238], "formation_energy_eV": {"r²SCAN": 0.17, "HSE06": 0.29, "DD-PBE0": 0.27, "HISS": 0.24, "HSE06, relaxed": 0.29}, "to_add_for_a_free_energy_eV": {"for its H, against 0.05 bar of H₂": {"100 °C": 0.59, "250 °C": 0.79, "400 °C": 0.99}}}], "note_on_the_runs": "A run of rough relaxations has up to four, with the time of all and the steps of the longest.", "run_times": ["rough r²SCAN relaxations of a search, in our DFT code, 10 runs (180 to 182 atoms): 111 to 843 s each on 4 vCPUs (AMD EPYC, Intel Xeon).", "relaxations with a learned potential, and not DFT (182 atoms): 5 s on one shared H100.", "r²SCAN relaxation and single point, in our DFT code, 2 runs (180 to 182 atoms): 620 to 702 s each on 8 vCPUs (Intel Xeon).", "single points in HSE06, DD-PBE0, HISS, with the search for lower states, in our DFT code, 2 runs (180 to 182 atoms): 41 to 48 s each on one H100.", "HSE06 relaxation and single point, in our DFT code, 2 runs (180 to 182 atoms): 27 to 28 s each on one H100.", "r²SCAN force constants by finite differences, in our DFT code (182 atoms): 346 s on 8 vCPUs (AMD EPYC).", "the molecule H₂ in each method, in our DFT code (2 atoms): 52 s on one H200.", "rough r²SCAN relaxations of a search, in our DFT code (180 atoms): 34 s on 8 vCPUs (AMD EPYC).", "single points in r²SCAN, HSE06, DD-PBE0, HISS, with the search for lower states, in our DFT code (180 atoms): 133 s on one H100.", "single points in HSE06, with the search for lower states, in our DFT code (180 atoms): 40 s on one H100."]}